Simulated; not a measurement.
{"formula": "Tl2UI4Br2", "space_group": "C2/m", "property": "refractive index and optical absorption", "method": {"name": "r²SCAN+U by independent particles, moved to HSE06's gap, without excitons, local fields, phonons or spin–orbit coupling", "program": "dft", "known_error": "We have no test on magnets, and in our tests on 54 other crystals with direct gaps over 1.2 eV, it missed the refractive index measured below the gap by 3% on average."}, "notes": ["Spin–orbit coupling, which is left out, splits a partly filled f shell, and may change the gap and this spectrum markedly.", "The onsets share the error of HSE06's gap. We have no test on such magnets, and in our tests on four magnetic dioxides of actinides HSE06 missed the measured gap by 0.3 eV on average.", "Coordinates of k are in the reciprocal axes of the conventional cell.", "The remaining notes are on the crystal's structure and ground state.", "The ground state's moments on uranium are the spins alone, without the orbital moments that spin–orbit coupling brings. The real moments on uranium, and their order, may be quite different, or they may vanish.", "In our tests on UO₂, CeO₂ and CeF₃, the gap in r²SCAN+U was about 1 to 3 eV too narrow (against the measured gaps in Chen and Kaltsoyannis, J. Phys. Chem. C 126, 11426, 2022; Lukens et al., Chemical Science, 2023; and Itoh et al., Journal of Luminescence, 2009).", "With spin–orbit coupling a gap in r²SCAN+U is usually too narrow, so it needn't be nearer the real one than the gap without.", "r²SCAN+U can choose the wrong magnetic order, or give one to a crystal that really has none."], "caution": "The crystal's structure or ground state is in some doubt; see the notes after the results.", "values": {"refractive_index_at_long_wavelengths": 2.08, "electronic_permittivity": 4.31, "refractive_index_at_589_nm": 2.18, "refractive_index_at_589_nm_by_polarisation": {"at 12° from a": 2.15, "along b": 2.18, "at 24° from c": 2.2}, "birefringence_at_long_wavelengths": 0.039, "birefringence_at_589_nm": 0.05, "abbe_number": null, "onset_of_direct_absorption_at_1_per_μm_eV": 2.67, "onset_above_band_gap_eV": 0.16, "onset_of_direct_absorption_at_10_per_μm_eV": 4.19, "direct_absorption_at_589_nm_per_μm": 0, "efficiency_of_an_ideal_solar_cell_0.5_μm_thick_by_direct_absorption_percent": 7.1}, "structure": {"cell": {"a": 13.484, "b": 8.315, "c": 8.302, "beta": 125.2}, "sites": [["Tl", "4i", 0.2346, 0, 0.7128], ["U", "2a", 0, 0, 0], ["I", "8j", 0.0527, 0.2535, 0.3044], ["Br", "4i", 0.2406, 0, 0.1403]], "relaxed_in": "r²SCAN+U (U = 1 eV on uranium)", "starting_structure": "a calculated one from the Alexandria database"}, "ground_state": {"method": "r²SCAN+U", "program": "dft", "energy_above_hull_meV_per_atom": 20, "magnetic_order": "ferromagnetic", "kind_of_order_is_decided_in_this_method": false}, "notes_on_the_results": {"notes": ["Every transition is moved up by 0.96 eV, which makes the least direct gap 2.53 eV, as in HSE06. That is also its band gap, to within 0.02 eV.", "The transition across r²SCAN+U's least direct gap, at the zone-boundary point k = (1, 0, −0.5), is forbidden or nearly so: its Kane energy 2|p|²/m is under 0.01 eV. The first transition at that point whose mean Kane energy is 1 eV or more lies 1.63 eV higher.", "The polarisations' onsets lie close together: their spread, from where one reaches 1 per μm to where all do, is 0.06 eV.", "Up to 10 eV, the mean ε₂, smoothed by 0.1 eV, has peaks of 0.80 at 3.2 eV, 7.3 at 5.9 eV and 3.5 at 8.0 eV.", "The mean index rises by 0.1013 from 656 to 486 nm, for an Abbe number of 11.6, which doesn't count, since the crystal absorbs at or near those wavelengths.", "Sunlight (AM1.5G) offers 6.0 mA/cm² above the band gap of 2.52 eV, of which a film 500 nm thick on a mirror, with no reflection at its front, absorbs 3.5. With only the radiative loss of a perfect absorber with that gap, a film's efficiency would be 7.1%.", "In a magnet one shift for all transitions is crude, and those within an ion's own shell, which colour many such crystals, are missing. With Tl and uranium, spin–orbit coupling could lower the edge by anything from almost nothing to about 1.2 eV, and no value from this spectrum is corrected for that. If p, d or f levels of Tl, uranium and I form a band edge, spin–orbit coupling mixes them, which can brighten a weak or forbidden transition, though not one that parity forbids. r²SCAN+U misplaces the f levels of uranium, so the transitions from or to them are unreliable.", "The remaining notes are on the crystal's structure and ground state.", "The magnetic order is undecided, since the lowest states are too close to rank with confidence. The spins lie 7.9 Å or more apart and hardly couple, so they would be paramagnetic at all but the lowest temperatures.", "The gap depends on the order: in r²SCAN+U and on the same k-points, another state, with opposed spins and no net moment, has a gap that is 0.12 eV wider."]}, "run_times": {"this_property": ["HSE06 single point with band energies, 2 runs (9 atoms, 3×3×3 k-mesh, bands at 6 k-points, spin-polarised): 8.5 to 27 min each on 16 vCPUs.", "PBEsol+U single point, 2 runs (9 atoms, 9 k-points, spin-polarised): 18 s to 2.4 min each on 4 vCPUs (Intel Xeon).", "PBEsol+U search for the lowest filling of the orbitals (9 atoms, 9 k-points, spin-polarised, light settings): 5.9 min on 4 vCPUs (Intel Xeon).", "r²SCAN+U single point with independent-particle optics, 2 runs (9 atoms, 128 k-points, spin-polarised): 48 s (1 k-point for the optics, 33 empty bands) and 12 min (76 empty bands, k·p interpolation between the k-points) on 16 vCPUs.", "Together these used 14 vCPU-hours."]}}